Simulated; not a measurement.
{"formula": "Na4CrRh3S8", "space_group": "R-3m", "property": "band gap", "method": {"name": "HSE06, without phonons or spin–orbit coupling", "program": "dft", "known_error": "In our tests on 44 magnetic insulators of 3d metals, HSE06 missed the measured gap, mostly an edge of absorption, by 0.7 eV on average, and was usually too wide."}, "notes": ["HSE06 can open a false gap in a magnetic chalcogenide, pnictide or intermetallic compound of V, Cr, Fe, Co or Ni that is really a metal, or make a real gap far too wide: in one of our tests three times the measured one.", "The remaining notes are on the crystal's structure and ground state.", "r²SCAN can choose the wrong magnetic order, or give one to a crystal that really has none."], "caution": "The crystal's structure or ground state is in some doubt; see the notes after the results.", "values": {"band_gap_eV": 2.18, "gap_type": null, "least_direct_gap_eV": null}, "structure": {"cell": {"a": 7.182, "c": 19.017}, "sites": [["Na", "3a", 0, 0, 0], ["Na", "9e", 0.5, 0, 0], ["Cr", "3b", 0, 0, 0.5], ["Rh", "9d", 0.5, 0, 0.5], ["S", "6c", 0, 0, 0.2296], ["S", "18h", 0.1655, 0.8345, 0.1013]], "relaxed_in": "r²SCAN", "starting_structure": "a calculated one from the Alexandria database"}, "ground_state": {"method": "r²SCAN", "program": "dft", "energy_above_hull_meV_per_atom": 15, "band_gap_eV": 1.21, "magnetic_order": "antiferromagnetic"}, "notes_on_the_results": {"notes": ["Whether the gap is direct is left open, since the calculated cell, of 32 atoms, is nearly 8 copies of a smaller one, whose bands it folds together.", "The remaining notes are on the crystal's structure and ground state.", "A non-collinear magnetic order, of which none was calculated, is likely to be lower."]}, "run_times": {"this_property": ["HSE06 single point with band energies (32 atoms, 15 k-points, bands at 7 k-points, spin-polarised): 85 s on 32 vCPUs (Intel Xeon)."]}}